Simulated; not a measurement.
{"material": "Si₀.₅Ge₀.₅/Si₀.₆₂₅Ge₀.₃₇₅ on Si(001)", "family": "junctions of silicon, germanium and tin", "design": {"substrate": "Si", "face": "001", "first": "Si0.5Ge0.5", "second": "Si0.625Ge0.375"}, "junction": "Si₀.₅Ge₀.₅/Si₀.₆₂₅Ge₀.₃₇₅ on Si(001)", "substrate": "Si", "face": "001", "method": "VASP. Each layer is strained to the substrate's lattice and relaxed in r²SCAN+rVV10. Its band edges are HSE06's, plus the shift that spin–orbit coupling gives the valence edge in r²SCAN. A superlattice of the two, relaxed in r²SCAN, lines them up. An alloy's conduction edge is the centre of its lowest unfolded valley. Its valence edge comes from the centre of its cell's three top levels, split again by the standard three-band formula, with its parents' calculated splitting under this strain and the cell's own strength of spin–orbit coupling.", "check_against_measurements": {"summary": "Against 19 measured junctions on (001), the barrier for holes missed by 0.10 eV on average, which passed narrowly. Most were measured by only one laboratory each, 17 have pure silicon as one side, and only three differ in tin, by up to 10%. The four barriers for electrons all join silicon to alloys with at most 35% germanium, so those in germanium-rich or tin alloys are unchecked, as are junctions of germanium with its tin alloys, the (110) face and the gaps.", "properties": {"barrier for holes": {"bar": "met", "least_change_taken_as_resolved": "0.2 eV"}, "barrier for electrons": {"bar": "missed, with only four measured junctions against the six needed, though those were 0.05 eV off on average", "least_change_taken_as_resolved": "0.2 eV"}}}, "limits": "The atoms are at rest and the interfaces abrupt. Each layer is taken as coherent and uniform, whether or not it could be grown so. This method's gaps are mostly too small, by up to about 0.3 eV in cubic III–V compounds, 0.5 in cubic II–VI ones and 0.9 in ZnO, so it can close a narrow gap that is really open. Against the centre of the top levels in cells of 256 atoms, in r²SCAN without spin–orbit coupling, an alloy's valence edge was mostly within 0.04 eV, but up to 0.12 too low in alloys of very unlike anions, whose highest, partly localised level lay up to 0.18 above it. The small cell also mixes the valleys, so the conduction edge can lie 0.3 eV above the cell's lowest level, and is then uncertain by about 0.1.", "definition": "A barrier is the step in energy that a carrier meets in passing from the first layer into the second, as the mean of the superlattice's two interfaces. For electrons it is the second layer's conduction edge less the first's, and for holes the first layer's valence edge less the second's.", "barriers_eV": {"HSE06": {"electrons": -0.054, "holes": 0.12}, "HSE06 with spin–orbit coupling": {"electrons": -0.054, "holes": 0.129}}, "alignment_as_calculated": "of type II, with electrons in the second layer and holes in the first, whose edges lie 0.73 eV apart, though its smaller barrier is near enough to zero for the method's error to change the type", "first_layer": {"material": "Si0.5Ge0.5", "cell": "one special quasirandom structure of 32 atoms", "unstrained_a_by_Vegards_law_A": 5.541, "mean_strain_in_plane_percent": -1.97, "strain_along_growth_axis_percent": 1.21, "mean_tensile_stress_in_plane_GPa": -3.2, "mean_bond_lengths_A": {"Ge–Ge": 2.419, "Si–Ge": 2.377, "Si–Si": 2.34}, "band_gap_eV": {"HSE06": 0.84, "HSE06 with spin–orbit coupling": 0.781}, "HSE06_valleys_above_conduction_edge_eV": {"Δ": [0.0, 0.0, 0.27], "X": [0.16, 0.16, 0.37], "L": [0.61, 0.61, 0.61, 0.61], "Γ": [1.84]}, "splitting_of_top_two_valence_bands_from_its_parents_under_this_strain_eV": 0.091, "small_cells_own_highest_level_above_the_valence_edge_eV": 0.003, "structure_before_relaxing": {"cell_A": [[7.682, 0.0, 0.0], [0.0, 7.682, 0.0], [0.0, 0.0, 11.291]], "symbols": ["Ge", "Si", "Ge", "Ge", "Ge", "Ge", "Si", "Ge", "Si", "Si", "Si", "Ge", "Si", "Ge", "Ge", "Ge", "Ge", "Si", "Si", "Si", "Ge", "Ge", "Ge", "Si", "Si", "Si", "Ge", "Si", "Si", "Ge", "Si", "Si"], "positions_A": [[0.0, 0.0, 0.706], [1.92, 0.0, 2.117], [1.92, 1.92, 3.528], [0.0, 1.92, 4.94], [0.0, 0.0, 6.351], [1.92, 0.0, 7.762], [1.92, 1.92, 9.174], [0.0, 1.92, 10.585], [0.0, 3.841, 0.706], [1.92, 3.841, 2.117], [1.92, 5.762, 3.528], [0.0, 5.762, 4.94], [0.0, 3.841, 6.351], [1.92, 3.841, 7.762], [1.92, 5.762, 9.174], [0.0, 5.762, 10.585], [3.841, 0.0, 0.706], [5.762, 0.0, 2.117], [5.762, 1.92, 3.528], [3.841, 1.92, 4.94], [3.841, 0.0, 6.351], [5.762, 0.0, 7.762], [5.762, 1.92, 9.174], [3.841, 1.92, 10.585], [3.841, 3.841, 0.706], [5.762, 3.841, 2.117], [5.762, 5.762, 3.528], [3.841, 5.762, 4.94], [3.841, 3.841, 6.351], [5.762, 3.841, 7.762], [5.762, 5.762, 9.174], [3.841, 5.762, 10.585]]}, "structure_after_relaxing": {"cell_A": [[7.682, 0.0, 0.0], [0.0, 7.682, 0.0], [0.0, 0.0, 11.216]], "symbols": ["Ge", "Si", "Ge", "Ge", "Ge", "Ge", "Si", "Ge", "Si", "Si", "Si", "Ge", "Si", "Ge", "Ge", "Ge", "Ge", "Si", "Si", "Si", "Ge", "Ge", "Ge", "Si", "Si", "Si", "Ge", "Si", "Si", "Ge", "Si", "Si"], "positions_A": [[0.0, 0.0, 0.758], [1.938, -0.028, 2.129], [1.951, 1.935, 3.479], [-0.03, 1.951, 4.885], [-0.0, -0.0, 6.312], [1.938, 0.031, 7.741], [1.95, 1.939, 9.139], [0.031, 1.951, 10.538], [0.0, 3.841, 0.753], [1.935, 3.868, 2.077], [1.951, 5.746, 3.479], [0.03, 5.731, 4.885], [-0.0, 3.841, 6.31], [1.935, 3.811, 7.681], [1.95, 5.745, 9.139], [-0.031, 5.731, 10.538], [3.841, -0.0, 0.699], [5.744, 0.028, 2.129], [5.731, 1.936, 3.479], [3.868, 1.95, 4.885], [3.841, -0.0, 6.253], [5.744, -0.031, 7.741], [5.732, 1.937, 9.139], [3.813, 1.95, 10.536], [3.841, 3.841, 0.7], [5.747, 3.814, 2.077], [5.731, 5.747, 3.479], [3.814, 5.732, 4.885], [3.841, 3.841, 6.257], [5.747, 3.871, 7.681], [5.732, 5.743, 9.139], [3.869, 5.732, 10.536]]}}, "second_layer": {"material": "Si0.625Ge0.375", "cell": "one special quasirandom structure of 32 atoms", "unstrained_a_by_Vegards_law_A": 5.514, "mean_strain_in_plane_percent": -1.49, "strain_along_growth_axis_percent": 0.84, "mean_tensile_stress_in_plane_GPa": -2.4, "mean_bond_lengths_A": {"Ge–Ge": 2.42, "Si–Ge": 2.379, "Si–Si": 2.345}, "band_gap_eV": {"HSE06": 0.906, "HSE06 with spin–orbit coupling": 0.856}, "HSE06_valleys_above_conduction_edge_eV": {"Δ": [0.0, 0.0, 0.19], "X": [0.15, 0.13, 0.27], "L": [0.74, 0.75, 0.74, 0.75], "Γ": [2.08]}, "splitting_of_top_two_valence_bands_from_its_parents_under_this_strain_eV": 0.073, "small_cells_own_highest_level_above_the_valence_edge_eV": -0.003, "structure_before_relaxing": {"cell_A": [[7.682, 0.0, 0.0], [0.0, 7.682, 0.0], [0.0, 0.0, 11.184]], "symbols": ["Si", "Si", "Si", "Si", "Si", "Si", "Si", "Ge", "Si", "Si", "Si", "Si", "Si", "Si", "Ge", "Ge", "Ge", "Si", "Si", "Si", "Ge", "Si", "Ge", "Ge", "Ge", "Ge", "Ge", "Si", "Ge", "Ge", "Si", "Si"], "positions_A": [[0.0, 0.0, 0.699], [1.92, 0.0, 2.097], [1.92, 1.92, 3.495], [0.0, 1.92, 4.893], [0.0, 0.0, 6.291], [1.92, 0.0, 7.689], [1.92, 1.92, 9.087], [0.0, 1.92, 10.485], [0.0, 3.841, 0.699], [1.92, 3.841, 2.097], [1.92, 5.762, 3.495], [0.0, 5.762, 4.893], [0.0, 3.841, 6.291], [1.92, 3.841, 7.689], [1.92, 5.762, 9.087], [0.0, 5.762, 10.485], [3.841, 0.0, 0.699], [5.762, 0.0, 2.097], [5.762, 1.92, 3.495], [3.841, 1.92, 4.893], [3.841, 0.0, 6.291], [5.762, 0.0, 7.689], [5.762, 1.92, 9.087], [3.841, 1.92, 10.485], [3.841, 3.841, 0.699], [5.762, 3.841, 2.097], [5.762, 5.762, 3.495], [3.841, 5.762, 4.893], [3.841, 3.841, 6.291], [5.762, 3.841, 7.689], [5.762, 5.762, 9.087], [3.841, 5.762, 10.485]]}, "structure_after_relaxing": {"cell_A": [[7.682, 0.0, 0.0], [0.0, 7.682, 0.0], [0.0, 0.0, 11.121]], "symbols": ["Si", "Si", "Si", "Si", "Si", "Si", "Si", "Ge", "Si", "Si", "Si", "Si", "Si", "Si", "Ge", "Ge", "Ge", "Si", "Si", "Si", "Ge", "Si", "Ge", "Ge", "Ge", "Ge", "Ge", "Si", "Ge", "Ge", "Si", "Si"], "positions_A": [[0.009, 0.004, 0.747], [1.897, -0.006, 2.121], [1.91, 1.916, 3.475], [0.004, 1.912, 4.871], [0.007, -0.002, 6.251], [1.895, 0.022, 7.629], [1.903, 1.916, 8.988], [0.039, 1.915, 10.455], [0.029, 3.839, 0.722], [1.897, 3.848, 2.121], [1.906, 5.766, 3.481], [0.036, 5.767, 4.891], [0.026, 3.84, 6.225], [1.894, 3.817, 7.628], [1.93, 5.765, 9.01], [-0.017, 5.769, 10.461], [3.835, -0.021, 0.726], [5.787, 0.024, 2.102], [5.772, 1.896, 3.501], [3.838, 1.91, 4.82], [3.834, 0.003, 6.246], [5.786, -0.028, 7.626], [5.778, 1.896, 9.016], [3.804, 1.914, 10.397], [3.811, 3.865, 0.697], [5.786, 3.815, 2.1], [5.775, 5.787, 3.508], [3.806, 5.769, 4.841], [3.811, 3.836, 6.216], [5.786, 3.872, 7.624], [5.753, 5.787, 9.038], [3.857, 5.772, 10.404]]}}, "superlattice_before_relaxing": {"cell_A": [[7.682, 0.0, 0.0], [0.0, 7.682, 0.0], [0.0, 0.0, 33.506]], "symbols": ["Ge", "Si", "Ge", "Ge", "Ge", "Ge", "Si", "Ge", "Si", "Si", "Si", "Ge", "Si", "Ge", "Ge", "Ge", "Ge", "Si", "Si", "Si", "Ge", "Ge", "Ge", "Si", "Si", "Si", "Ge", "Si", "Si", "Ge", "Si", "Si", "Ge", "Si", "Ge", "Ge", "Si", "Si", "Si", "Ge", "Ge", "Si", "Si", "Si", "Si", "Si", "Ge", "Si", "Si", "Si", "Si", "Si", "Si", "Si", "Si", "Ge", "Si", "Si", "Si", "Si", "Si", "Si", "Ge", "Ge", "Ge", "Si", "Si", "Si", "Ge", "Si", "Ge", "Ge", "Ge", "Ge", "Ge", "Si", "Ge", "Ge", "Si", "Si", "Si", "Si", "Si", "Si", "Si", "Si", "Si", "Si", "Ge", "Si", "Si", "Si", "Ge", "Ge", "Ge", "Si"], "positions_A": [[0.0, 0.0, 0.758], [1.938, 7.654, 2.129], [1.951, 1.935, 3.479], [7.652, 1.951, 4.885], [7.682, 7.682, 6.312], [1.938, 0.031, 7.741], [1.95, 1.939, 9.139], [0.031, 1.951, 10.538], [0.0, 3.841, 0.753], [1.935, 3.868, 2.077], [1.951, 5.746, 3.479], [0.03, 5.731, 4.885], [7.682, 3.841, 6.31], [1.935, 3.811, 7.681], [1.95, 5.745, 9.139], [7.651, 5.731, 10.538], [3.841, 7.682, 0.699], [5.744, 0.028, 2.129], [5.731, 1.936, 3.479], [3.868, 1.95, 4.885], [3.841, 7.682, 6.253], [5.744, 7.651, 7.741], [5.732, 1.937, 9.139], [3.813, 1.95, 10.536], [3.841, 3.841, 0.7], [5.747, 3.814, 2.077], [5.731, 5.747, 3.479], [3.814, 5.732, 4.885], [3.841, 3.841, 6.257], [5.747, 3.871, 7.681], [5.732, 5.743, 9.139], [3.869, 5.732, 10.536], [0.0, 0.0, 11.974], [1.938, 7.654, 13.346], [1.951, 1.935, 14.695], [7.652, 1.951, 16.102], [0.0, 3.841, 11.969], [1.935, 3.868, 13.293], [1.951, 5.746, 14.695], [0.03, 5.731, 16.102], [3.841, 7.682, 11.915], [5.744, 0.028, 13.345], [5.731, 1.936, 14.695], [3.868, 1.95, 16.102], [3.841, 3.841, 11.916], [5.747, 3.814, 13.293], [5.731, 5.747, 14.695], [3.814, 5.732, 16.102], [0.009, 0.004, 17.571], [1.897, 7.676, 18.945], [1.91, 1.916, 20.3], [0.004, 1.912, 21.695], [0.007, 7.68, 23.075], [1.895, 0.022, 24.453], [1.903, 1.916, 25.813], [0.039, 1.915, 27.279], [0.029, 3.839, 17.546], [1.897, 3.848, 18.945], [1.906, 5.766, 20.305], [0.036, 5.767, 21.716], [0.026, 3.84, 23.049], [1.894, 3.817, 24.452], [1.93, 5.765, 25.834], [7.665, 5.769, 27.285], [3.835, 7.661, 17.55], [5.787, 0.024, 18.926], [5.772, 1.896, 20.325], [3.838, 1.91, 21.645], [3.834, 0.003, 23.071], [5.786, 7.654, 24.45], [5.778, 1.896, 25.84], [3.804, 1.914, 27.221], [3.811, 3.865, 17.521], [5.786, 3.815, 18.924], [5.775, 5.787, 20.332], [3.806, 5.769, 21.665], [3.811, 3.836, 23.041], [5.786, 3.872, 24.448], [5.753, 5.787, 25.862], [3.857, 5.772, 27.229], [0.009, 0.004, 28.692], [1.897, 7.676, 30.066], [1.91, 1.916, 31.421], [0.004, 1.912, 32.816], [0.029, 3.839, 28.667], [1.897, 3.848, 30.066], [1.906, 5.766, 31.426], [0.036, 5.767, 32.837], [3.835, 7.661, 28.671], [5.787, 0.024, 30.047], [5.772, 1.896, 31.446], [3.838, 1.91, 32.765], [3.811, 3.865, 28.642], [5.786, 3.815, 30.045], [5.775, 5.787, 31.453], [3.806, 5.769, 32.786]]}, "superlattice_after_relaxing": {"cell_A": [[7.682, 0.0, 0.0], [0.0, 7.682, 0.0], [0.0, 0.0, 33.506]], "symbols": ["Ge", "Si", "Ge", "Ge", "Ge", "Ge", "Si", "Ge", "Si", "Si", "Si", "Ge", "Si", "Ge", "Ge", "Ge", "Ge", "Si", "Si", "Si", "Ge", "Ge", "Ge", "Si", "Si", "Si", "Ge", "Si", "Si", "Ge", "Si", "Si", "Ge", "Si", "Ge", "Ge", "Si", "Si", "Si", "Ge", "Ge", "Si", "Si", "Si", "Si", "Si", "Ge", "Si", "Si", "Si", "Si", "Si", "Si", "Si", "Si", "Ge", "Si", "Si", "Si", "Si", "Si", "Si", "Ge", "Ge", "Ge", "Si", "Si", "Si", "Ge", "Si", "Ge", "Ge", "Ge", "Ge", "Ge", "Si", "Ge", "Ge", "Si", "Si", "Si", "Si", "Si", "Si", "Si", "Si", "Si", "Si", "Ge", "Si", "Si", "Si", "Ge", "Ge", "Ge", "Si"], "positions_A": [[0.01, 0.007, 0.725], [1.93, 7.667, 2.127], [1.946, 1.939, 3.479], [7.645, 1.953, 4.879], [7.681, 7.681, 6.307], [1.941, 0.032, 7.739], [1.954, 1.941, 9.142], [0.032, 1.955, 10.543], [0.004, 3.832, 0.702], [1.929, 3.855, 2.055], [1.947, 5.742, 3.456], [0.033, 5.729, 4.875], [7.681, 3.842, 6.304], [1.938, 3.811, 7.676], [1.952, 5.743, 9.142], [7.649, 5.728, 10.542], [3.83, 7.686, 0.7], [5.751, 0.023, 2.106], [5.735, 1.937, 3.454], [3.874, 1.951, 4.87], [3.842, 7.681, 6.242], [5.742, 7.65, 7.74], [5.731, 1.94, 9.141], [3.815, 1.954, 10.547], [3.837, 3.835, 0.679], [5.753, 3.817, 2.046], [5.737, 5.745, 3.461], [3.813, 5.73, 4.864], [3.843, 3.842, 6.245], [5.745, 3.873, 7.678], [5.729, 5.741, 9.141], [3.87, 5.728, 10.546], [-0.003, -0.001, 11.973], [1.935, 7.649, 13.34], [1.947, 1.921, 14.693], [7.669, 1.921, 16.13], [0.0, 3.842, 11.984], [1.933, 3.873, 13.316], [1.946, 5.76, 14.716], [0.03, 5.762, 16.141], [3.845, 7.681, 11.921], [5.749, 0.03, 13.356], [5.739, 1.929, 14.723], [3.855, 1.922, 16.103], [3.843, 3.842, 11.938], [5.751, 3.812, 13.319], [5.738, 5.754, 14.715], [3.816, 5.762, 16.113], [0.003, 0.006, 17.545], [1.897, 7.692, 18.92], [1.907, 1.912, 20.301], [0.0, 1.91, 21.692], [0.007, 7.678, 23.07], [1.893, 0.022, 24.451], [1.901, 1.915, 25.814], [0.041, 1.912, 27.29], [0.031, 3.836, 17.535], [1.897, 3.832, 18.937], [1.908, 5.77, 20.277], [0.04, 5.769, 21.701], [0.027, 3.843, 23.042], [1.892, 3.817, 24.451], [1.929, 5.767, 25.837], [7.664, 5.773, 27.296], [3.839, 7.688, 17.518], [5.786, 0.018, 18.91], [5.775, 1.894, 20.309], [3.841, 1.909, 21.636], [3.833, 0.002, 23.066], [5.787, 7.652, 24.448], [5.78, 1.894, 25.842], [3.801, 1.911, 27.225], [3.808, 3.836, 17.508], [5.786, 3.822, 18.914], [5.772, 5.789, 20.327], [3.8, 5.771, 21.655], [3.809, 3.836, 23.034], [5.787, 3.875, 24.447], [5.754, 5.79, 25.866], [3.857, 5.775, 27.233], [0.011, 0.004, 28.716], [1.9, 7.67, 30.098], [1.916, 1.929, 31.431], [0.011, 1.938, 32.817], [0.029, 3.84, 28.676], [1.9, 3.854, 30.072], [1.91, 5.753, 31.462], [0.021, 5.742, 32.852], [3.832, 7.66, 28.686], [5.782, 0.028, 30.067], [5.764, 1.901, 31.469], [3.828, 1.939, 32.801], [3.81, 3.867, 28.644], [5.782, 3.81, 30.052], [5.771, 5.781, 31.462], [3.819, 5.742, 32.824]]}, "run_times": ["r²SCAN+rVV10 relaxation of a strained layer in VASP, 2 runs (32 atoms): 933 to 1,399 s each on 16 vCPUs (Intel Xeon).", "r²SCAN and HSE06 levels of a strained layer in VASP, 2 runs (32 atoms): 1,446 to 1,460 s each on 16 vCPUs (AMD EPYC, Intel Xeon).", "r²SCAN levels of a strained layer, without and with spin–orbit coupling, in VASP, 2 runs (32 atoms): 461 to 631 s each on 16 vCPUs (AMD EPYC, Intel Xeon).", "r²SCAN relaxation of the superlattice in VASP (96 atoms): 823 s on 60 vCPUs (AMD EPYC)."]}